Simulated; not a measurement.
{"formula": "UWO5", "space_group": "P222_1", "property": "Bader charges", "method": {"name": "r²SCAN+U (U = 1 eV on uranium and 3 eV on W), with Bader's analysis of the density", "program": "our DFT code", "known_error": "In our tests on over 100 crystals, our DFT code's and VASP's mean charges of an element differed by 0.01 e in the median, and by about 0.3 e at most, in perchlorates, where our DFT code's match a calculation with all the electrons."}, "notes": ["Sites are numbered by element in the order of the structure's list, and are given only where an element's atoms differ by 0.05 e or more.", "A Bader charge is not an oxidation state: in a salt it's usually smaller, and in an alloy it also counts how the atoms share the space.", "Our own script averages the atoms' charges, and gives any maximum of the density on a bond between two like atoms of a non-metal or metalloid to those atoms.", "The values leave out spin–orbit coupling.", "The remaining notes are on the crystal's structure and ground state.", "The ground state's moments on uranium are the spins alone, without the orbital moments that spin–orbit coupling brings. The real moments on uranium, and their order, may be quite different, or they may vanish.", "The gap in r²SCAN+U may be too narrow, but a U on Mo or W can also open a gap in a crystal that is really a metal.", "The magnetic orders were compared without spin–orbit coupling, which is strong on W, and can change which is lowest.", "r²SCAN+U can choose the wrong magnetic order, or give one to a crystal that really has none."], "caution": "The crystal's structure or ground state is in some doubt; see the notes after the results.", "values": {"mean_charges_e": {"U": 2.92, "W": 2.88, "O": -1.16}, "charges_of_unlike_sites_e": {"O1": -1.04, "O2": -1.23, "O3": -1.1, "O4": -1.21}, "mean_basin_volumes_Å3": {"U": 15.2, "W": 10.4, "O": 14.5}}, "structure": {"cell": {"a": 4.108, "b": 6.438, "c": 7.42}, "sites": [["U", "2c", 0, 0.4589, 0.25], ["W", "2a", 0.9036, 0, 0], ["O", "2a", 0.4819, 0, 0], ["O", "2c", 0, 0.0852, 0.25], ["O", "2d", 0.5, 0.4531, 0.25], ["O", "4e", 0.0078, 0.3, 0.541]], "relaxed_in": "r²SCAN+U (U = 1 eV on uranium and 3 eV on W)", "starting_structure": "a calculated one, made by putting other elements into a structure from the Materials Project or the Crystallography Open Database and relaxing it with the learned potential PET-OMat"}, "ground_state": {"method": "r²SCAN+U", "program": "our DFT code", "energy_above_hull_meV_per_atom": 22, "magnetic_order": "ferrimagnetic", "kind_of_order_is_decided_in_this_method": false}, "notes_on_the_results": {"notes": ["The remaining notes are on the crystal's structure and ground state.", "The magnetic order is undecided, since the runs disagree on how the lowest states rank.", "An order of the f orbitals shifts atoms by up to 0.03 Å, which is averaged out in the structure that is given."]}, "run_times": {"this_property": ["Our DFT code, r²SCAN+U single point with Bader charges (28 atoms, 120 k-points, spin-polarised): 3.3 min on 16 vCPUs (AMD EPYC)."]}}